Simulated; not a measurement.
{"formula": "MoFeRhPt", "space_group": "I-4m2", "property": "Bader charges", "method": {"name": "r²SCAN, with Bader's analysis of the density", "program": "our DFT code", "known_error": "In our tests on over 100 crystals, our DFT code's and VASP's mean charges of an element differed by 0.01 e in the median, and by about 0.3 e at most, in perchlorates, where our DFT code's match a calculation with all the electrons."}, "notes": ["A Bader charge is not an oxidation state: in a salt it's usually smaller, and in an alloy it also counts how the atoms share the space.", "Our own script averages the atoms' charges, and gives any maximum of the density on a bond between two like atoms of a non-metal or metalloid to those atoms.", "Electrons between the atoms, as in an electride, count as an atom's unless the density has a maximum there.", "The values leave out spin–orbit coupling.", "The remaining notes are on the crystal's structure and ground state.", "r²SCAN puts the magnetic metals Cr, Fe and Co too low in energy beside many of their compounds, so one that has been made can seem unstable, most of all where that element is among its competing phases.", "r²SCAN can give a metal moments that are too large, or that the real one lacks, and can choose the wrong order."], "structure": {"cell": {"a": 3.838, "c": 7.672}, "sites": [["Mo", "2a", 0, 0, 0], ["Fe", "2b", 0, 0, 0.5], ["Rh", "2c", 0, 0.5, 0.25], ["Pt", "2d", 0, 0.5, 0.75]], "relaxed_in": "r²SCAN", "starting_structure": "a calculated one from the Alexandria database"}, "values": {"mean_charges_e": {"Mo": 0.92, "Fe": 0.53, "Rh": -0.48, "Pt": -0.97}, "mean_basin_volumes_Å3": {"Mo": 13.1, "Fe": 10.5, "Rh": 15.2, "Pt": 17.7}}, "ground_state": {"method": "r²SCAN", "program": "our DFT code", "energy_above_hull_meV_per_atom": 43, "magnetic_order": "ferrimagnetic"}, "run_times": {"this_property": ["Our DFT code, r²SCAN single point with Bader charges (4 atoms, 3,456 k-points, spin-polarised): 1.9 min on 4 vCPUs (AMD EPYC)."]}}